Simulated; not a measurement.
{"formula": "Cs2MgFe(CN)6", "space_group": "Fm-3m", "property": "band gap under pressure", "method": {"name": "r²SCAN, from cells of slightly less and more volume with the shape and atoms relaxed, at 0 K", "program": "dft", "known_error": "In our tests of r²SCAN on nine mostly stiff crystals without moments, the gap's dE/d ln V was on average 1.0 eV from the measured one and its dE/dP 7 meV per GPa, though a soft crystal's error per GPa can be many times that."}, "notes": ["The remaining notes are on the crystal's structure and ground state.", "The gap in r²SCAN is typically 20 to 30% too narrow, by our tests."], "caution": "Some of these results are doubtful; see the notes after them.", "structure": {"cell": {"a": 10.385}, "sites": [["Cs", "8c", 0.25, 0.25, 0.25], ["Mg", "4a", 0, 0, 0], ["Fe", "4b", 0.5, 0.5, 0.5], ["C", "24e", 0.3192, 0, 0], ["N", "24e", 0.2068, 0, 0]], "relaxed_in": "r²SCAN", "starting_structure": "a calculated one from the Materials Project"}, "values": {"gap_slope_with_pressure_meV_per_GPa": null, "gap_slope_with_log_volume_eV": null, "least_direct_gap_slope_with_log_volume_eV": null, "hydrostatic_bulk_modulus_GPa": 54.8}, "ground_state": {"method": "r²SCAN", "program": "dft", "energy_above_hull_meV_per_atom": 0, "band_gap_eV": 4.62, "magnetic_order": "none"}, "notes_on_the_results": {"notes": ["With 2% less and more volume (steps of 0.02 in ln V), and the shape and atoms relaxed, the pressure changes by +1.15 and −1.04 GPa, which is a bulk modulus of 54.8 GPa.", "The r²SCAN gap changes by +17 meV when squeezed and by −45 meV when stretched. Those make no single slope. The squeezed side alone gives a dE/d ln V of −0.83 eV and the stretched side −2.27, and neither counts as a result.", "The least direct gap changes by +17 meV when squeezed and by −36 meV when stretched. Those make no single slope. The squeezed side alone gives a dE/d ln V of −0.83 eV and the stretched side −1.79, and neither counts as a result."]}, "run_times": {"this_property": ["r²SCAN relaxation in a fixed cell, 3 runs (16 atoms, 5×5×5 k-mesh): from 6 s (3 steps) to 9 s (4 steps) on 16 vCPUs (AMD EPYC), summing to 23 s.", "r²SCAN single point with band energies, 3 runs (16 atoms, bands at 9 k-points): from 7 s (4×4×4 k-mesh) to 7 s (3×3×3 k-mesh) on 4 vCPUs (AMD EPYC), summing to 21 s.", "Together these used 7.5 vCPU-minutes."]}}